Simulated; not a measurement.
{"series": "recombinative desorption, as the site changes (reaction: Cl* + H* → HCl(g); crystal: Si; face: (001)-2×1; cover of the other sites: H)", "what_changes": "the site", "about": "These values are gathered from the members' own records, and the series may have further members that aren't given here. A pair of members is compared in the methods that have both. The methods disagree on it if two put it in opposite orders, each by more than any stated margin, and it's otherwise too close to tell if one is within that margin. Signs are counted likewise. A percentage is null where the mean size is within the margin. Agreement between methods doesn't show that they're right.", "quantities": [{"quantity": "the barrier from the lowest earlier minimum on the surface to the saddle, in eV", "methods_and_checks": [{"for": ["at facing atoms of two dimer rows (Si–Cl and Si–H)", "at neighbouring atoms of two dimers in one row (Si–Cl and Si–H)"], "about": "Plane-wave PAW DFT on slabs in the DFT code, with no zero-point terms. A learned potential proposed the structures, r²SCAN+rVV10 converged them, and any other method is a single point on those. This sort of step missed our check against measurements. Against 6 measured barriers to the desorption of H₂ from Si, Ge and diamond, and of HCl and HBr from Ge, with zero-point terms added and the lowest of our mechanisms for each, r²SCAN+rVV10 was off by 0.33 eV on average (15% of their mean size), and too high in 4. On the same structures the error was 0.34 eV (15%) in HSE06-D3(BJ), 0.43 eV (19%) in rev-vdW-DF2, 0.49 eV (21%) in RPBE. Of 8 differences over 0.3 eV between those cases, r²SCAN+rVV10 had the right sign in 8, and was off by 0.63 eV (39%) on average. Most of the references rest on desorption peaks with an assumed prefactor, and are uncertain by about 15%. The largest misses, on diamond, are each for one mechanism. RPBE has no dispersion term, so can put a state that dispersion binds, as it does a large adsorbed molecule, far too high. The methods' agreement is therefore also counted without it."}, {"for": ["at the two atoms of one dimer (Si–Cl and Si–H)", "with both atoms from the first of two neighbouring top atoms that aren't dimerised (SiH–Cl and SiH–H)", "with one atom from each of two neighbouring top atoms that aren't dimerised (SiH–Cl and SiH–H)"], "about": "Plane-wave PAW DFT on slabs in the DFT code, with no zero-point terms. A learned potential proposed the structures, r²SCAN+rVV10 converged them, and any other method is a single point on those. This sort of step missed our check against measurements. Against 6 measured barriers to the desorption of H₂ from Si, Ge and diamond, and of HCl and HBr from Ge, with zero-point terms added and the lowest of our mechanisms for each, r²SCAN+rVV10 was off by 0.33 eV on average (15% of their mean size), and too high in 4. On the same structures the error was 0.34 eV (15%) in HSE06-D3(BJ), 0.43 eV (19%) in rev-vdW-DF2, 0.49 eV (21%) in RPBE. Of 8 differences over 0.3 eV between those cases, r²SCAN+rVV10 had the right sign in 8, and was off by 0.63 eV (39%) on average. Most of the references rest on desorption peaks with an assumed prefactor, and are uncertain by about 15%. The largest misses, on diamond, are each for one mechanism. RPBE has no dispersion term, so can put a state that dispersion binds, as it does a large adsorbed molecule, far too high. The methods' agreement is therefore also counted without it. A value “on a cluster” is a hybrid's on the slab, corrected to the named method on a cluster that is cut from it, and so isn't independent of that hybrid's."}], "members": [{"member": "at facing atoms of two dimer rows (Si–Cl and Si–H)", "note": "No saddle was found, and the barrier is unknown."}, {"member": "at neighbouring atoms of two dimers in one row (Si–Cl and Si–H)", "note": "No path was found."}, {"member": "at the two atoms of one dimer (Si–Cl and Si–H)", "note": "The path rises with no saddle."}, {"member": "with both atoms from the first of two neighbouring top atoms that aren't dimerised (SiH–Cl and SiH–H)", "r²SCAN+rVV10": 2.68, "CCSD(T) on a cluster": 2.96, "HSE06-D3(BJ)": 2.69, "rev-vdW-DF2": 2.43, "RPBE": 2.32, "ωB97M-V": 2.96}, {"member": "with one atom from each of two neighbouring top atoms that aren't dimerised (SiH–Cl and SiH–H)", "r²SCAN+rVV10": 2.11, "CCSD(T) on a cluster": 2.37, "HSE06-D3(BJ)": 2.18, "rev-vdW-DF2": 1.97, "RPBE": 2.0, "ωB97M-V": 2.37}], "agreement": {"margin": 0.03, "all methods but CCSD(T) on a cluster and RPBE": {"on_each_member's_sign": {"agree": 2, "disagree": 0}, "on_each_pair's_order": {"agree": 1, "disagree": 0}}, "all methods": {"on_each_member's_sign": {"agree": 2, "disagree": 0}, "on_each_pair's_order": {"agree": 1, "disagree": 0}}, "HSE06-D3(BJ) against r²SCAN+rVV10": {"on_each_member's_sign": {"agree": 2, "disagree": 0}, "on_each_pair's_order": {"agree": 1, "disagree": 0}, "mean_difference": 0.04, "mean_absolute_difference_as_percent_of_the_mean_size": 1.7, "mean_absolute_difference_in_changes_between_members_as_percent_of_their_mean_size": 10.5}, "rev-vdW-DF2 against r²SCAN+rVV10": {"on_each_member's_sign": {"agree": 2, "disagree": 0}, "on_each_pair's_order": {"agree": 1, "disagree": 0}, "mean_difference": -0.195, "mean_absolute_difference_as_percent_of_the_mean_size": 8.1, "mean_absolute_difference_in_changes_between_members_as_percent_of_their_mean_size": 19.3}, "ωB97M-V against r²SCAN+rVV10": {"on_each_member's_sign": {"agree": 2, "disagree": 0}, "on_each_pair's_order": {"agree": 1, "disagree": 0}, "mean_difference": 0.27, "mean_absolute_difference_as_percent_of_the_mean_size": 11.3, "mean_absolute_difference_in_changes_between_members_as_percent_of_their_mean_size": 3.5}, "CCSD(T) on a cluster against r²SCAN+rVV10": {"on_each_member's_sign": {"agree": 2, "disagree": 0}, "on_each_pair's_order": {"agree": 1, "disagree": 0}, "mean_difference": 0.27, "mean_absolute_difference_as_percent_of_the_mean_size": 11.3, "mean_absolute_difference_in_changes_between_members_as_percent_of_their_mean_size": 3.5}, "RPBE against r²SCAN+rVV10": {"on_each_member's_sign": {"agree": 2, "disagree": 0}, "on_each_pair's_order": {"agree": 1, "disagree": 0}, "mean_difference": -0.235, "mean_absolute_difference_as_percent_of_the_mean_size": 9.8, "mean_absolute_difference_in_changes_between_members_as_percent_of_their_mean_size": 43.9}}}, {"quantity": "the largest rise on the whole way from the reactants to the products, any desorption included, in eV", "methods_and_checks": [{"for": ["at facing atoms of two dimer rows (Si–Cl and Si–H)", "at neighbouring atoms of two dimers in one row (Si–Cl and Si–H)"], "about": "Plane-wave PAW DFT on slabs in the DFT code, with no zero-point terms. A learned potential proposed the structures, r²SCAN+rVV10 converged them, and any other method is a single point on those. This sort of step missed our check against measurements. Against 6 measured barriers to the desorption of H₂ from Si, Ge and diamond, and of HCl and HBr from Ge, with zero-point terms added and the lowest of our mechanisms for each, r²SCAN+rVV10 was off by 0.33 eV on average (15% of their mean size), and too high in 4. On the same structures the error was 0.34 eV (15%) in HSE06-D3(BJ), 0.43 eV (19%) in rev-vdW-DF2, 0.49 eV (21%) in RPBE. Of 8 differences over 0.3 eV between those cases, r²SCAN+rVV10 had the right sign in 8, and was off by 0.63 eV (39%) on average. Most of the references rest on desorption peaks with an assumed prefactor, and are uncertain by about 15%. The largest misses, on diamond, are each for one mechanism. RPBE has no dispersion term, so can put a state that dispersion binds, as it does a large adsorbed molecule, far too high. The methods' agreement is therefore also counted without it."}, {"for": ["at the two atoms of one dimer (Si–Cl and Si–H)", "with both atoms from the first of two neighbouring top atoms that aren't dimerised (SiH–Cl and SiH–H)", "with one atom from each of two neighbouring top atoms that aren't dimerised (SiH–Cl and SiH–H)"], "about": "Plane-wave PAW DFT on slabs in the DFT code, with no zero-point terms. A learned potential proposed the structures, r²SCAN+rVV10 converged them, and any other method is a single point on those. This sort of step missed our check against measurements. Against 6 measured barriers to the desorption of H₂ from Si, Ge and diamond, and of HCl and HBr from Ge, with zero-point terms added and the lowest of our mechanisms for each, r²SCAN+rVV10 was off by 0.33 eV on average (15% of their mean size), and too high in 4. On the same structures the error was 0.34 eV (15%) in HSE06-D3(BJ), 0.43 eV (19%) in rev-vdW-DF2, 0.49 eV (21%) in RPBE. Of 8 differences over 0.3 eV between those cases, r²SCAN+rVV10 had the right sign in 8, and was off by 0.63 eV (39%) on average. Most of the references rest on desorption peaks with an assumed prefactor, and are uncertain by about 15%. The largest misses, on diamond, are each for one mechanism. RPBE has no dispersion term, so can put a state that dispersion binds, as it does a large adsorbed molecule, far too high. The methods' agreement is therefore also counted without it. A value “on a cluster” is a hybrid's on the slab, corrected to the named method on a cluster that is cut from it, and so isn't independent of that hybrid's."}], "members": [{"member": "at facing atoms of two dimer rows (Si–Cl and Si–H)", "note": "No saddle was found, and the barrier is unknown."}, {"member": "at neighbouring atoms of two dimers in one row (Si–Cl and Si–H)", "note": "No path was found."}, {"member": "at the two atoms of one dimer (Si–Cl and Si–H)", "note": "No saddle was found.", "r²SCAN+rVV10": 3.07, "CCSD(T) on a cluster": 2.99, "HSE06-D3(BJ)": 3.02, "rev-vdW-DF2": 2.82, "RPBE": 2.5, "ωB97M-V on a cluster": 3.12}, {"member": "with both atoms from the first of two neighbouring top atoms that aren't dimerised (SiH–Cl and SiH–H)", "r²SCAN+rVV10": 2.68, "CCSD(T) on a cluster": 2.96, "HSE06-D3(BJ)": 2.69, "rev-vdW-DF2": 2.43, "RPBE": 2.32, "ωB97M-V": 2.96}, {"member": "with one atom from each of two neighbouring top atoms that aren't dimerised (SiH–Cl and SiH–H)", "r²SCAN+rVV10": 2.11, "CCSD(T) on a cluster": 2.37, "HSE06-D3(BJ)": 2.18, "rev-vdW-DF2": 1.97, "RPBE": 2.0, "ωB97M-V": 2.37}], "agreement": {"margin": 0.03, "all methods but CCSD(T) on a cluster and RPBE and ωB97M-V on a cluster": {"on_each_member's_sign": {"agree": 3, "disagree": 0}, "on_each_pair's_order": {"agree": 3, "disagree": 0}}, "all methods": {"on_each_member's_sign": {"agree": 3, "disagree": 0}, "on_each_pair's_order": {"agree": 2, "disagree": 0, "too_close_to_tell": 1}}, "HSE06-D3(BJ) against r²SCAN+rVV10": {"on_each_member's_sign": {"agree": 3, "disagree": 0}, "on_each_pair's_order": {"agree": 3, "disagree": 0}, "mean_difference": 0.01, "mean_absolute_difference_as_percent_of_the_mean_size": 1.7, "mean_absolute_difference_in_changes_between_members_as_percent_of_their_mean_size": 12.5}, "rev-vdW-DF2 against r²SCAN+rVV10": {"on_each_member's_sign": {"agree": 3, "disagree": 0}, "on_each_pair's_order": {"agree": 3, "disagree": 0}, "mean_difference": -0.213, "mean_absolute_difference_as_percent_of_the_mean_size": 8.1, "mean_absolute_difference_in_changes_between_members_as_percent_of_their_mean_size": 11.5}, "ωB97M-V against r²SCAN+rVV10": {"on_each_member's_sign": {"agree": 2, "disagree": 0}, "on_each_pair's_order": {"agree": 1, "disagree": 0}, "mean_difference": 0.27, "mean_absolute_difference_as_percent_of_the_mean_size": 11.3, "mean_absolute_difference_in_changes_between_members_as_percent_of_their_mean_size": 3.5}, "CCSD(T) on a cluster against r²SCAN+rVV10": {"on_each_member's_sign": {"agree": 3, "disagree": 0}, "on_each_pair's_order": {"agree": 2, "disagree": 0, "too_close_to_tell": 1}, "mean_difference": 0.153, "mean_absolute_difference_as_percent_of_the_mean_size": 7.9, "mean_absolute_difference_in_changes_between_members_as_percent_of_their_mean_size": 37.5}, "RPBE against r²SCAN+rVV10": {"on_each_member's_sign": {"agree": 3, "disagree": 0}, "on_each_pair's_order": {"agree": 3, "disagree": 0}, "mean_difference": -0.347, "mean_absolute_difference_as_percent_of_the_mean_size": 13.2, "mean_absolute_difference_in_changes_between_members_as_percent_of_their_mean_size": 47.9}}}, {"quantity": "the reaction energy, in eV", "methods_and_checks": [{"for": ["at facing atoms of two dimer rows (Si–Cl and Si–H)", "at neighbouring atoms of two dimers in one row (Si–Cl and Si–H)"], "about": "Plane-wave PAW DFT on slabs in the DFT code, with no zero-point terms. A learned potential proposed the structures, r²SCAN+rVV10 converged them, and any other method is a single point on those. This sort of step missed our check against measurements. Against 6 measured barriers to the desorption of H₂ from Si, Ge and diamond, and of HCl and HBr from Ge, with zero-point terms added and the lowest of our mechanisms for each, r²SCAN+rVV10 was off by 0.33 eV on average (15% of their mean size), and too high in 4. On the same structures the error was 0.34 eV (15%) in HSE06-D3(BJ), 0.43 eV (19%) in rev-vdW-DF2, 0.49 eV (21%) in RPBE. Of 8 differences over 0.3 eV between those cases, r²SCAN+rVV10 had the right sign in 8, and was off by 0.63 eV (39%) on average. Most of the references rest on desorption peaks with an assumed prefactor, and are uncertain by about 15%. The largest misses, on diamond, are each for one mechanism. RPBE has no dispersion term, so can put a state that dispersion binds, as it does a large adsorbed molecule, far too high. The methods' agreement is therefore also counted without it."}, {"for": ["at the two atoms of one dimer (Si–Cl and Si–H)", "with both atoms from the first of two neighbouring top atoms that aren't dimerised (SiH–Cl and SiH–H)", "with one atom from each of two neighbouring top atoms that aren't dimerised (SiH–Cl and SiH–H)"], "about": "Plane-wave PAW DFT on slabs in the DFT code, with no zero-point terms. A learned potential proposed the structures, r²SCAN+rVV10 converged them, and any other method is a single point on those. This sort of step missed our check against measurements. Against 6 measured barriers to the desorption of H₂ from Si, Ge and diamond, and of HCl and HBr from Ge, with zero-point terms added and the lowest of our mechanisms for each, r²SCAN+rVV10 was off by 0.33 eV on average (15% of their mean size), and too high in 4. On the same structures the error was 0.34 eV (15%) in HSE06-D3(BJ), 0.43 eV (19%) in rev-vdW-DF2, 0.49 eV (21%) in RPBE. Of 8 differences over 0.3 eV between those cases, r²SCAN+rVV10 had the right sign in 8, and was off by 0.63 eV (39%) on average. Most of the references rest on desorption peaks with an assumed prefactor, and are uncertain by about 15%. The largest misses, on diamond, are each for one mechanism. RPBE has no dispersion term, so can put a state that dispersion binds, as it does a large adsorbed molecule, far too high. The methods' agreement is therefore also counted without it. A value “on a cluster” is a hybrid's on the slab, corrected to the named method on a cluster that is cut from it, and so isn't independent of that hybrid's."}], "members": [{"member": "at facing atoms of two dimer rows (Si–Cl and Si–H)", "note": "Its own record lists a doubt.", "r²SCAN+rVV10": 3.19, "HSE06-D3(BJ)": 3.18, "rev-vdW-DF2": 3.15, "RPBE": 2.8, "ωB97M-V": 3.54}, {"member": "at neighbouring atoms of two dimers in one row (Si–Cl and Si–H)", "r²SCAN+rVV10": 3.16, "HSE06-D3(BJ)": 3.15, "rev-vdW-DF2": 3.1, "RPBE": 2.75, "ωB97M-V": 3.51}, {"member": "at the two atoms of one dimer (Si–Cl and Si–H)", "r²SCAN+rVV10": 3.07, "CCSD(T) on a cluster": 2.99, "HSE06-D3(BJ)": 3.02, "rev-vdW-DF2": 2.82, "RPBE": 2.5, "ωB97M-V on a cluster": 3.12}, {"member": "with both atoms from the first of two neighbouring top atoms that aren't dimerised (SiH–Cl and SiH–H)", "r²SCAN+rVV10": 2.48, "CCSD(T) on a cluster": 2.57, "HSE06-D3(BJ)": 2.45, "rev-vdW-DF2": 2.24, "RPBE": 1.85, "ωB97M-V": 2.58}, {"member": "with one atom from each of two neighbouring top atoms that aren't dimerised (SiH–Cl and SiH–H)", "r²SCAN+rVV10": 0.94, "CCSD(T) on a cluster": 0.94, "HSE06-D3(BJ)": 0.93, "rev-vdW-DF2": 0.89, "RPBE": 0.42, "ωB97M-V": 1.02}], "agreement": {"margin": 0.03, "all methods but RPBE and CCSD(T) on a cluster and ωB97M-V on a cluster": {"on_each_member's_sign": {"agree": 5, "disagree": 0}, "on_each_pair's_order": {"agree": 9, "disagree": 0, "too_close_to_tell": 1}}, "all methods": {"on_each_member's_sign": {"agree": 5, "disagree": 0}, "on_each_pair's_order": {"agree": 9, "disagree": 0, "too_close_to_tell": 1}}, "HSE06-D3(BJ) against r²SCAN+rVV10": {"on_each_member's_sign": {"agree": 5, "disagree": 0}, "on_each_pair's_order": {"agree": 9, "disagree": 0, "too_close_to_tell": 1}, "mean_difference": -0.022, "mean_absolute_difference_as_percent_of_the_mean_size": 0.9, "mean_absolute_difference_in_changes_between_members_as_percent_of_their_mean_size": 1.9}, "rev-vdW-DF2 against r²SCAN+rVV10": {"on_each_member's_sign": {"agree": 5, "disagree": 0}, "on_each_pair's_order": {"agree": 9, "disagree": 0, "too_close_to_tell": 1}, "mean_difference": -0.128, "mean_absolute_difference_as_percent_of_the_mean_size": 5.0, "mean_absolute_difference_in_changes_between_members_as_percent_of_their_mean_size": 11.8}, "ωB97M-V against r²SCAN+rVV10": {"on_each_member's_sign": {"agree": 4, "disagree": 0}, "on_each_pair's_order": {"agree": 5, "disagree": 0, "too_close_to_tell": 1}, "mean_difference": 0.22, "mean_absolute_difference_as_percent_of_the_mean_size": 9.0, "mean_absolute_difference_in_changes_between_members_as_percent_of_their_mean_size": 14.3}, "RPBE against r²SCAN+rVV10": {"on_each_member's_sign": {"agree": 5, "disagree": 0}, "on_each_pair's_order": {"agree": 9, "disagree": 0, "too_close_to_tell": 1}, "mean_difference": -0.504, "mean_absolute_difference_as_percent_of_the_mean_size": 19.6, "mean_absolute_difference_in_changes_between_members_as_percent_of_their_mean_size": 12.4}, "CCSD(T) on a cluster against r²SCAN+rVV10": {"on_each_member's_sign": {"agree": 3, "disagree": 0}, "on_each_pair's_order": {"agree": 3, "disagree": 0}, "mean_difference": 0.00333, "mean_absolute_difference_as_percent_of_the_mean_size": 2.6, "mean_absolute_difference_in_changes_between_members_as_percent_of_their_mean_size": 8.0}}}]}